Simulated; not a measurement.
{"molecule": "GaH3(NCMe)", "what": "The cross section and rate for the ionisation of (acetonitrile)trihydridogallium by electrons, with its polarisability, in the gas", "formula": "C2H6GaN", "ligands": {"NCMe": "acetonitrile"}, "about": "Each species is calculated as one molecule in vacuum, in its lowest form found. Molecules are chosen to fill series, and some have never been made.", "series": ["The ions of MH3(NCMe), in the gas", "The ions of Ga(NCMe)X3, in the gas", "The ions of GaH3L (L neutral), in the gas"], "method": {"structure": "The lowest form found of the neutral, a singlet, from starts that the learned potential OrbMol-v2 proposed. It was relaxed in ωB97X-D3(BJ), in PySCF.", "cross_section": "The binary-encounter-Bethe (BEB) model of Kim and Rudd (Phys. Rev. A 50, 3954), a formula with no fitted constant, on the binding and kinetic energies of Hartree–Fock orbitals from PySCF 2.15.1. Those are in def2-TZVP. The level with the largest share (100%) of the orbital that ωB97X-D3(BJ)'s ion lacks is moved to ωB97M-V's vertical ionisation energy, as is any that lies above that, and the others keep Hartree–Fock's energies, which are often too deep. The rates depend strongly on those levels, so they're rougher than the peak. It's the total over all the ions that a collision gives, but leaves out excitation followed by autoionisation. Orbitals of like energies are listed together. Atoms beyond Ne have that basis uncontracted, and SBKJC core potentials, after Huo and Kim (Chem. Phys. Lett. 319, 576). Ionisation from those cores is left out.", "on_G₀W₀'s_levels": "The same sum, on ωB97X-D3(BJ)'s orbitals in that basis, with their binding energies from PySCF's G₀W₀ (density-fitted, by analytic continuation), and with no level moved. Each estimates a band of the photoelectron spectrum, without spin–orbit coupling, though beyond about 20 eV a real band often breaks up into satellites. Levels that DFT puts deeper than 40 eV only keep DFT's energies, and are marked so. A level's make-up is Löwdin's, in the free atoms' orbitals.", "dipole_and_polarisability": "ωB97M-V without its VV10 term, in PySCF, with all electrons in x2c-TZVPPall and diffuse functions. The polarisability is the electronic part alone, from the dipole in small static fields."}, "checks_against_measurements": ["On 13 measured peak cross sections of main-group molecules (etchants, CO2 and halides of Si, Ga, Ge and Sn), BEB on Hartree–Fock's levels is off by a mean of 1.54 Å² (20.6%), and it misses the limits that were set beforehand (20% in values, 50% in their differences, and 85% of those with the right sign). Its mean signed error is -9.8%, and its largest is 3.71 Å². Its differences between related molecules are 38% off, and 10 of the 11 that are clearly not zero have the right sign. On those 13, BEB on G₀W₀'s levels is off by 22.7%, and misses the limits too. On 7 more (alcohols, oxides of nitrogen and C2H2), which are too few to judge, the two are off by 12.5% and 20.6%, or 16.1% and 19.5% with a rough value for SiMe4.", "The rates, and the cross sections away from the peak, aren't checked.", "On 240 measured photoelectron bands up to 20 eV, of 50 small closed-shell molecules with no metal (matched in order), G₀W₀ is off by a mean of 0.24 eV (1.6%) and at most 1.0 eV, which passes the limit of 3% that was set beforehand. On 58 measured first bands of closed shells, many with heavy atoms, G₀W₀ is off by a mean of 0.15 eV (1.3%) and at most 0.5 eV, which passes the limit of 3% that was set beforehand. Radicals' aren't checked.", "On 16 measured polarisabilities (of hydrides, halides, three metallocenes and OsO4), ωB97M-V is off by a mean of 0.31 Å³ (3.6%), which passes the limit of 6% that was set beforehand, as do its trends. It had no case like this one, so this counts as unchecked."], "vertical_ionisation_energy_eV": {"ωB97M-V": 9.75, "PBE0-D3(BJ)": 9.53, "r²SCAN-D4": 9.43, "B2GP-PLYP-D3(BJ)": 9.69, "CCSD(T)": 9.82}, "Hartree–Fock_orbitals_[binding_eV,kinetic_eV,electrons]": [[10.3, 21.0, 4, "moved to the ionisation energy"], [14.0, 28.2, 2], [14.3, 37.8, 4], [18.1, 27.0, 4], [18.4, 41.2, 2], [20.4, 42.9, 2], [29.4, 40.3, 2], [30.4, 350.0, 10], [35.0, 61.4, 2], [121.6, 166.8, 6], [177.6, 88.6, 2], [308.3, 435.8, 4], [425.2, 602.0, 2]], "BEB_cross_section_Å²": {"10 eV": 0.0879, "12 eV": 0.814, "15 eV": 1.91, "20 eV": 4.0, "30 eV": 7.16, "50 eV": 9.74, "70 eV": 10.3, "100 eV": 10.0, "200 eV": 8.06, "500 eV": 4.91, "1000 eV": 3.07}, "its_peak": {"eV": 74, "Å²": 10.3}, "BEB_rate_coefficient_for_Maxwellian_electrons_m³_per_s": {"kT = 2 eV": {"value": 3.6e-16, "with_the_methods'_highest_and_lowest_ionisation_energies": [3.5e-16, 4.4e-16]}, "kT = 3 eV": {"value": 2.6e-15, "with_the_methods'_highest_and_lowest_ionisation_energies": [2.5e-15, 3e-15]}, "kT = 5 eV": {"value": 1.5e-14, "with_the_methods'_highest_and_lowest_ionisation_energies": [1.5e-14, 1.7e-14]}, "kT = 10 eV": {"value": 7.4e-14, "with_the_methods'_highest_and_lowest_ionisation_energies": [7.4e-14, 7.8e-14]}}, "on_G₀W₀'s_levels": {"G₀W₀_levels_[binding_eV,kinetic_eV,electrons,make-up]": [[9.9, 23.1, 4, "61% H 1s, 33% Ga 4p"], [13.1, 37.0, 2, "38% H 1s, 28% Ga 4s"], [13.9, 39.5, 4, "51% N 2p, 37% C 2p"], [16.6, 38.7, 2, "37% N 2p"], [17.2, 27.8, 4, "63% C 2p, 26% H 1s"], [18.6, 42.4, 2, "44% C 2p"], [24.8, 351.1, 10, "99% Ga 3d"], [26.2, 40.5, 2, "47% C 2s, 24% C 2p"], [30.1, 62.0, 2, "42% N 2s, 29% C 2s"], [103.8, 165.7, 6, "100% Ga 3p", "DFT's"], [154.7, 87.9, 2, "99% Ga 3s", "DFT's"], [282.1, 435.3, 4, "99% C 1s", "DFT's"], [393.7, 601.3, 2, "99% N 1s", "DFT's"]], "BEB_cross_section_Å²": {"10 eV": 0.0231, "12 eV": 0.681, "15 eV": 1.82, "20 eV": 4.07, "30 eV": 7.44, "50 eV": 10.3, "70 eV": 10.9, "100 eV": 10.6, "200 eV": 8.62, "500 eV": 5.3, "1000 eV": 3.32}, "its_peak": {"eV": 75, "Å²": 10.9}, "BEB_rate_coefficient_for_Maxwellian_electrons_m³_per_s": {"kT = 2 eV": 3.2e-16, "kT = 3 eV": 2.5e-15, "kT = 5 eV": 1.5e-14, "kT = 10 eV": 7.6e-14}, "agreement": "Its first level, at 9.93 eV, is 2% above ωB97M-V's vertical ionisation energy without its spin–orbit shift. Its peak is 6% above that on Hartree–Fock's levels, and its rate at kT = 3 eV is 6% below theirs."}, "in_ωB97M-V": {"dipole_moment_D": 7.53, "mean_polarisability_Å³": 9.83}, "atoms_in_ωB97X-D3(BJ)_Å": "Ga 0.000 0.000 0.000; H -0.968 0.097 -1.238; H 0.985 -1.226 0.084; H -0.427 0.709 1.340; C 3.175 3.250 -1.460; C 2.206 2.259 -1.010; N 1.447 1.481 -0.658; H 3.962 2.756 -2.031; H 2.675 3.986 -2.091; H 3.612 3.750 -0.595", "run_times": ["ωB97X-D3(BJ) relaxations of a neutral species, with its vibrations, and its single points in four functionals and with spin–orbit coupling, and its ions at that structure, its Hartree–Fock orbitals and its dipole in small fields, in PySCF (10 atoms): 692 s on 4 vCPUs (AMD EPYC).", "ωB97X-D3(BJ) single points of a neutral and its cation, with the neutral's Hartree–Fock orbitals and G0W0 levels, in PySCF (10 atoms): 62 s on 4 vCPUs (AMD EPYC)."]}